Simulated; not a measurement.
{"formula": "MoO3", "space_group": "P2_1/m", "property": "electric field gradients and quadrupole couplings", "method": {"name": "r²SCAN+rVV10", "program": "dft", "known_error": "In our tests on 74 crystals, 83 quadrupole couplings of various elements lay typically 10% from the measured ones, and within 25% four times in five, though small ones can be far off."}, "notes": ["The gradients are for atoms at rest. Vzz is the tensor's principal value of largest size. A coupling is the size of eQVzz/h, for the isotope's tabulated quadrupole moment Q (Stone, IAEA, INDC(NDS)-0833, 2021). A site's number counts its element's sites in the structure's order.", "The remaining notes are on the crystal's structure and ground state.", "The gap in r²SCAN+rVV10 is typically 20 to 30% too narrow, by our tests."], "caution": "The crystal's structure or ground state is in some doubt; see the notes after the results.", "structure": {"cell": {"a": 3.906, "b": 3.677, "c": 7.077, "beta": 103.55}, "sites": [["Mo", "2e", 0.1672, 0.25, 0.2102], ["O", "2e", 0.2275, 0.25, 0.4517], ["O", "2e", 0.5961, 0.25, 0.1778], ["O", "2e", 0.9438, 0.25, 0.8674]], "relaxed_in": "r²SCAN+rVV10", "starting_structure": "a calculated one from the Materials Project"}, "values": {"sites": {"Mo": {"Vzz_1e21_V_per_m2": 5.81, "asymmetry": 0.42, "isotope": "95Mo", "quadrupole_coupling_size_MHz": 3.09, "highest_NQR_line_MHz": 0.899}, "O1": {"Vzz_1e21_V_per_m2": 4.09, "asymmetry": 0.36, "Vzz_axis": "along b", "isotope": "17O", "quadrupole_coupling_size_MHz": 2.53, "highest_NQR_line_MHz": 0.741}, "O2": {"Vzz_1e21_V_per_m2": -4.63, "asymmetry": 0.19, "Vzz_axis": "at 84° to its shortest bond (to Mo)", "isotope": "17O", "quadrupole_coupling_size_MHz": 2.87, "highest_NQR_line_MHz": 0.854}, "O3": {"Vzz_1e21_V_per_m2": 6.64, "asymmetry": 0.56, "Vzz_axis": "along b", "isotope": "17O", "quadrupole_coupling_size_MHz": 4.11, "highest_NQR_line_MHz": 1.17}}}, "ground_state": {"method": "r²SCAN+rVV10", "program": "dft", "energy_above_hull_meV_per_atom": 24, "magnetic_order": "none"}, "notes_on_the_results": {"notes": ["By Löwdin's projections, O1's p orbital along the axis of Vzz holds 1.45 electrons, and the two across it 1.53 each on average; O2's p orbital along the axis of Vzz holds 1.66 electrons, and the two across it 1.54 each on average; O3's p orbital along the axis of Vzz holds 1.53 electrons, and the two across it 1.70 each on average. These counts move charge from anions to cations, so they compare only between sites with like neighbours, and to about 0.03 electron. So small an imbalance says little about the gradient.", "The remaining notes are on the crystal's structure and ground state.", "The crystal lies 24 meV per atom above another structure of this formula, in space group P2_1/c."]}, "run_times": {"this_property": ["r²SCAN+rVV10 single point with electric field gradients (8 atoms, 384 k-points): 18 s on 4 vCPUs (AMD EPYC).", "r²SCAN+rVV10 single point (8 atoms, 384 k-points): 22 s on 4 vCPUs (Intel Xeon).", "Together these used 2.7 vCPU-minutes."]}}